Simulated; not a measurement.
{"formula": "CuInSe2", "space_group": "I-42d", "property": "the elastic constants, and the bulk, shear and Young's moduli", "method": {"name": "small strains, starting from the crystal as relaxed in r²SCAN", "program": "our DFT code", "run_in": "r²SCAN", "as_run": ["Our DFT code strained the relaxed crystal, in r²SCAN."], "in_general": "The cell is strained slightly along each independent direction, its atoms are relaxed, and the elastic constants are read from the stresses, in the ground state's own method and magnetic order. The moduli are Hill's means for a dense polycrystal at 0 K. They say how a perfect crystal gives at first, and nothing of when it yields or breaks. Our DFT code, VASP or ABINIT gives the forces and stresses, and our own scripts fit the constants to them. Outside our DFT code they also relax the atoms, and they correct VASP's stress for its cutoff."}, "notes": ["Our DFT code strained the relaxed crystal, in r²SCAN."], "values": {"bulk_modulus_in_GPa": 61, "shear_modulus_in_GPa": 23, "Young's_modulus_in_GPa": 62}, "structure": {"cell": {"a": 5.803, "c": 11.672}, "sites": [["Cu", "4a", 0, 0, 0], ["In", "4b", 0, 0, 0.5], ["Se", "8d", 0.2203, 0.25, 0.125]], "relaxed_in": "r²SCAN", "starting_structure": "a measured one from the Crystallography Open Database"}, "notes_on_the_results": {"notes": ["Elastic constants in GPa (atoms relaxed under strains of about 2%, x along a and y in the plane of a and b): C₁₁ = 79.5, C₁₂ = 51.9, C₁₃ = 52.2, C₃₃ = 80.5, C₄₄ = 33.4, C₆₆ = 33.0.", "A polycrystal, by Hill's mean: bulk modulus 61.3 GPa, shear modulus 23.4 GPa, Young's modulus 62.3 GPa, Poisson's ratio 0.33."]}, "run_times": {"this_calculation": ["Our DFT code, r²SCAN relaxation in a fixed cell for the elastic constants, 4 runs (8 atoms, 12×12×12 k-mesh): from 99 s (5 steps) to 12 min (6 steps) on 16 vCPUs, summing to 22 min."]}}